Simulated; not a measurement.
{"formula": "GaAs", "crystal": "GaAs", "space_group": "F-43m", "property": "how much a point defect lowers the lattice thermal conductivity", "of": {"defect": "La on Ga's site", "site": "4a (0, 0, 0)", "charge": 2, "unpaired_electrons": 0, "masses_amu": {"La": 138.9, "Ga": 69.7}, "1e20_per_cm3_as_percent_of_the_atoms": 0.23}, "method": {"programs": "VASP 6.6.1, with our own scripts for the relaxations and force constants", "steps": ["The defect's spin and starting structure were taken from a separate search of ours in VASP, among several structures.", "The aim was to relax it in r²SCAN in supercells of 64 and 216 sites, and in HSE06 and PBEsol in 64, in a uniform background charge, and to take its force constants from moving the nearby atoms by ±0.02 Å, for its scattering of phonons. The runs have a cutoff of 420 eV and one k-point, away from Γ, but for r²SCAN's relaxation in the small supercell, which has 4 symmetric ones."], "sites_in_the_supercells": {"small": 64, "large": 216}}, "no_result": "Its force constants in r²SCAN, in the small supercell, leave one distortion unstable, but relaxing along that gained under 1 meV. So either its well is too flat for these force constants to resolve, or the single k-point has softened it, and no harmonic scattering rates can be given.", "structure": {"host": {"cell_in_Å": {"r²SCAN": {"a": 5.672}, "HSE06": {"a": 5.667}, "PBEsol": {"a": 5.683}}, "sites_in_r²SCAN": [["Ga", "4a", 0.0, 0.0, 0.0], ["As", "4c", 0.25, 0.25, 0.25]], "starting_structure": "a measured one from the Crystallography Open Database"}}, "notes": ["VASP prints its BRMIX warning once in a charged cell's first, rough run, since that starts from neutral atoms' density. That one is harmless."], "run_times": ["r²SCAN relaxation in VASP, 3 runs (64 atoms): 428 to 935 s each on 32 vCPUs (Intel Xeon).", "r²SCAN relaxation in VASP, 3 runs (64 atoms): 70 to 163 s each on 16 vCPUs (AMD EPYC).", "r²SCAN force constants in VASP, 5 runs (64 atoms): 237 to 3,028 s each on 16 vCPUs (AMD EPYC, Intel Xeon).", "the change in the force constants, and the supercell's stability, 4 runs: 1 to 3 s each on 4 vCPUs (AMD EPYC)."]}